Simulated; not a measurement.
{"formula": "Sr3GeN3", "space_group": "R-3", "property": "dielectric response", "method": {"name": "r²SCAN perturbation theory, at 0 K", "program": "dft", "known_error": "In our tests against measurements, in r²SCAN, electronic permittivities of main-group and closed-shell compounds were typically 4% too high (65 crystals), and static ones under 20 were 4% off (85, mostly measured at room temperature)."}, "notes": ["In our tests on crystals that have gaps under 1.5 eV and no Pb or Bi, the electronic permittivity was up to 40% off.", "The indices and the reflectance, at normal incidence, hold well below the gap and above the vibrations, and the polarisability is by Clausius and Mossotti's relation. A single permittivity is a mean over directions, and the single index and the reflectance follow from the mean electronic permittivity. The principal indices are listed lowest first, and the birefringence is their spread.", "Tensors have x along a and y in the plane of a and b, and a Born tensor is that of the atom at its site's listed position, with a row for each direction of the field.", "The listed frequencies are harmonic, at Γ and transverse, with each degenerate set given once. Stability away from Γ wasn't calculated."], "caution": "Some of these results are doubtful; see the notes after them.", "structure": {"cell": {"a": 9.677, "c": 9.803}, "sites": [["Sr", "18f", 0.0504, 0.2801, 0.1723], ["Ge", "6c", 0, 0, 0.3698], ["N", "18f", 0.0408, 0.2051, 0.6927]], "relaxed_in": "r²SCAN", "starting_structure": "a calculated one from the Open Quantum Materials Database"}, "values": {"static_permittivity": 15.8, "electronic_permittivity": 6.97, "ionic_permittivity": 8.84, "refractive_index": 2.64, "principal_refractive_indices": [2.414, 2.414, 3.041], "birefringence": 0.627, "reflectance_below_the_gap": 0.203, "electronic_polarisability_Å3_per_formula_unit": 21.0, "static_permittivity_tensor": [[14.5, 0, 0], [0, 14.5, 0], [0, 0, 18.4]], "electronic_permittivity_tensor": [[5.83, 0, 0], [0, 5.83, 0], [0, 0, 9.25]], "born_charges_e": [{"site": "Sr", "mean": 2.33, "tensor": [[2.15, 0.08, 0.6], [0.09, 2.52, -0.43], [0.38, -0.41, 2.33]]}, {"site": "Ge", "mean": 2.1, "tensor": [[2.19, 0.07, 0], [-0.07, 2.19, 0], [0, 0, 1.92]]}, {"site": "N", "mean": -3.03, "tensor": [[-2.87, 0.36, 0.24], [0.39, -3.27, -0.73], [0.04, -0.36, -2.97]]}], "infrared_active_frequencies_cm-1": [90, 114, 136, 148, 190, 195, 295, 299, 351, 389, 527, 566], "permittivity_that_each_adds": [0.02, 0.27, 0.45, 0.28, 2.22, 0.79, 0.58, 0.52, 1.44, 1.44, 0.83, 0.02], "other_optical_frequencies_cm-1": [104, 110, 118, 146, 153, 179, 204, 225, 307, 322, 394, 443, 528, 591], "highest_polar_longitudinal_frequency_cm-1": 609}, "ground_state": {"method": "r²SCAN", "program": "dft", "energy_above_hull_meV_per_atom": 0, "magnetic_order": "none"}, "notes_on_the_results": {"notes": ["The k-mesh may be coarse for the vibrations. It wasn't refined further, since a small error in their forces would change the static permittivity by under 4%.", "The least direct gap is only 0.76 eV in r²SCAN, whose gaps are usually too narrow, so the electronic permittivity and the figures that grow with it may be too large. In our tests r²SCAN's ε∞ was 7% above measurement in GaAs, but 29% in Cu₂O, whose band edge has d states.", "Of the 8.84 that the ions add to the mean permittivity, 2.22 comes from the vibration at 190 cm⁻¹ (kinetic energy 55% Sr, 33% Ge and 12% N), 1.44 from that at 389 cm⁻¹ (87% N and 12% Ge) and 1.44 from that at 351 cm⁻¹ (84% N and 12% Ge). The lowest vibration that adds 0.1 or more is at 114 cm⁻¹ (89% Sr), and adds 0.27. The polar vibrations' mean frequency, weighted by what each adds and taken over inverse squares, is 224 cm⁻¹.", "The lowest optical vibration's kinetic energy is 96% Sr, and the highest one's 97% N.", "The structure's symmetry forbids piezoelectricity.", "The remaining notes are on the crystal's structure and ground state.", "In r²SCAN, a gap as narrow as this crystal's is often half the real one, or less."]}, "run_times": {"this_property": ["r²SCAN DFPT Γ-point phonons, permittivity and Born charges with their ground state (14 atoms, 160 k-points, further k-points of its own for the field's response): 89 s on 16 vCPUs (AMD EPYC)."]}}